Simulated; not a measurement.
{"formula": "Ni6Zn5Ge", "space_group": "Immm", "property": "orbital make-up of the electronic states", "method": {"name": "r²SCAN, with Löwdin's projections of the states", "program": "our DFT code", "known_error": "In our tests on 61 crystals, our DFT code and VASP agreed within 0.05 eV on a centre and 1 point on a share nine times in ten, but another choice of orbitals often changes a share by 10 to 60% of itself, and typically moves a centre by 0.1 eV, or by 0.3 for an early metal's d and 0.7 for a metal's p."}, "notes": ["Our DFT code projects the states on free atoms' orbitals, made orthogonal by Löwdin's method, and our own script averages over energy, so counts and shares are approximate.", "A shell's centre is the mean energy of the middle 80% of its filled states, over all its element's atoms, and its marks are the means around their 10% and 90% points. Its count includes its share of the bonds, so a formally empty shell has one too.", "In our tests against measurement (in arXiv:1505.05245 and arXiv:2007.11150), r²SCAN put the d states of Zn and Cd 1.6 to 3.2 eV too high.", "Energies are from the Fermi level, and states are counted down to −12 eV, or −17 for Zn 3d, Ge 4s and Ge 4p. A shell may have gaps between its marks, so its centre is a mean and needn't be a level. Weight in a distant band can pull a mark far out, and the centre too.", "Densities of states are of both spins, and are converged to about 5%, except beside narrow peaks and in dips. Those at the Fermi level are averaged over about 0.1 eV, so beside a steep edge they take in its tail.", "The rest of the states lies in shells that aren't named, such as most elements' outer s, or in no orbital, as between the atoms. Most metals' empty p shells aren't projected on, so their neighbours' counts and shares take in part of that weight."], "structure": {"cell": {"a": 3.793, "b": 6.516, "c": 11.326}, "sites": [["Ni", "4g", 0, 0.2673, 0], ["Ni", "8l", 0, 0.2411, 0.3363], ["Zn", "2b", 0, 0.5, 0.5], ["Zn", "4i", 0, 0, 0.1611], ["Zn", "4j", 0.5, 0, 0.3218], ["Ge", "2c", 0.5, 0.5, 0]], "relaxed_in": "r²SCAN", "starting_structure": "a guess, made by putting other elements into another crystal's structure, and relaxing or resizing it with learned potentials"}, "values": {"filled_shells": {"Ni 3d": {"electrons_per_atom": 9.0, "centre_eV": -2.03, "lower_mark_eV": -3.7, "upper_mark_eV": -1.1}, "Zn 3d": {"electrons_per_atom": 10.0, "centre_eV": -7.63, "lower_mark_eV": -8.1, "upper_mark_eV": -6.9}, "Ge 4s": {"electrons_per_atom": 1.5, "centre_eV": -10.04, "lower_mark_eV": -11.9, "upper_mark_eV": -4.4}, "Ge 4p": {"electrons_per_atom": 3.5, "centre_eV": -4.92, "lower_mark_eV": -8.2, "upper_mark_eV": -1.6}}, "states_at_the_fermi_level_per_eV_per_atom": 0.38, "mean_states_per_eV_per_atom_in_ranges_from_the_fermi_level": {"−1.5 to 0 eV": 1.07, "−0.3 to 0 eV": 0.32, "0 to 0.3 eV": 0.49, "0 to 1.5 eV": 0.35}, "shares_at_the_fermi_level_percent": {"Ni 3d": 61, "Ge 4p": 9, "Zn 3d": 1, "Ge 4s": 1, "the rest": 28}, "states_at_the_fermi_level_per_eV_per_atom_of_its_element": {"Ni 3d": 0.46, "Zn 3d": 0.009, "Ge 4s": 0.038, "Ge 4p": 0.42}}, "ground_state": {"method": "r²SCAN", "program": "our DFT code", "energy_above_hull_meV_per_atom": 0, "magnetic_order": "none"}, "notes_on_the_results": {"notes": ["Within 1.5 eV of the Fermi level the density of states, per eV and atom and averaged over about 0.1 eV, is highest (3.39) at −1.40 eV. It stays above half of that from −1.78 to −1.18 eV, which reaches beyond those 1.5 eV. Within 1.5 eV of the Fermi level it is lowest (0.22) at the upper end of that range."]}, "run_times": {"this_property": ["Our DFT code, r²SCAN single point with density of states (12 atoms, 10×10×10 k-mesh, 18×18×18 k-mesh for the density of states): 81 s on 16 vCPUs (AMD EPYC)."]}}